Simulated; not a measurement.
{"formula": "CdSiAs2", "space_group": "I-42d", "property": "an insulator's quasiparticle gap, as photoemission measures it", "method": {"name": "a repeat of G₀W₀, starting from the crystal as relaxed in r²SCAN", "program": "VASP 6.6.1", "settings": {"start": "r²SCAN"}, "as_run": ["G₀W₀ was repeated only on a coarser k-mesh and with the smaller bases, with no estimate of the repeat's own error. The corrections for finer meshes and for the largest basis are our DFT code's in both results, and are unchecked."], "by_quantity": ["band gap, least direct gap: G₀W₀ from r²SCAN"], "the_first_calculation_in_general": "One step of many-body perturbation theory corrects a starting functional's band edges for screened exchange and correlation. Excitons, phonons and spin–orbit coupling, which usually lower absorption edges, are left out. Started from r²SCAN it averaged 0.1 eV above 24 simple solids' measured gaps, and started from HSE06 0.3, scattering by 0.2. From r²SCAN, shallow filled d levels left gaps too narrow, by 1.4 eV in CuCl and 0.5 in ZnO, probably partly because our basis is incomplete. Our DFT code calculates the quasiparticle levels. Our own scripts extrapolate them in plane waves and k-points, interpolate the corrections onto the crystal's denser bands, and for heavy atoms may estimate spin–orbit coupling from its effect in r²SCAN.", "caveats": ["Those differ slightly, which adds to the error of any difference between the runs, and can by itself fail a check."]}, "notes": ["VASP repeated G₀W₀ from r²SCAN on the ground state's structure, with its own PAW files, on 4 k-points. VASP also repeated the runs that extrapolate the basis, up to a cutoff of 165 eV in the screening, on a coarse mesh. The corrections for finer meshes and higher cutoffs are our DFT code's."], "caution": "Some of these results are doubtful; see the notes after them.", "structure": {"cell": {"a": 5.918, "c": 10.937}, "sites": [["Cd", "4a", 0, 0, 0], ["Si", "4b", 0, 0, 0.5], ["As", "8d", 0.2905, 0.25, 0.125]], "relaxed_in": "r²SCAN", "starting_structure": "a calculated one from the Materials Project"}, "values": {"band_gap_by_G₀W₀_from_r²SCAN_in_eV": 1.51, "least_direct_gap_by_G₀W₀_from_r²SCAN_in_eV": 1.51, "excess_of_the_least_direct_gap_over_the_band_gap_by_G₀W₀_from_r²SCAN_in_eV": 0}, "notes_on_the_results": {"notes": ["Band gap by G₀W₀: 1.51 eV with VASP's runs in place of those of our DFT code, against 1.49 from our DFT code alone.", "G₀W₀ was repeated only on a coarser k-mesh and with the smaller bases, with no estimate of the repeat's own error. The corrections for finer meshes and for the largest basis are our DFT code's in both results, and are unchecked."]}, "run_times": {"this_calculation": ["VASP, G₀W₀@r²SCAN quasiparticle energies with their ground state, 3 runs (8 atoms, 4 k-points): from 3.4 min (544 bands, 105 eV screening cutoff) to 4.7 min (992 bands, 165 eV screening cutoff) on 16 vCPUs, summing to 13 min."]}}